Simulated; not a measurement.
{"formula": "Nd4N2Se3", "space_group": "C2/c", "property": "large polarons", "method": {"name": "r²SCAN, by Fröhlich's model and Feynman's solution of it, from the band masses, the Born charges and the vibrations at Γ", "program": "our DFT code", "known_error": "In our tests on six simple semiconductors and halides, the electrons' coupling lay within 20% of the value that follows from measurements in five (listed by Devreese, arXiv:cond-mat/0004497) and was half of it in CuCl (whose measured phonon we took from memory), and holes, edges of d or f bands and compounds of Pb, Bi or Po weren't tested; none of those tests used our PAW files with 4f in the core."}, "notes": ["Spin–orbit coupling is left out. Where an edge is made of the levels of Se, other than s levels, it can change that carrier's mass severalfold, and the other values change with the mass.", "With 4f held in the core, the band edges are those of the other electrons, and the real crystal may have a 4f level between them.", "Masses are in electron masses, at the polar phonons' energy from each band edge, and α is the Fröhlich coupling. The model leaves out short-range forces, which can trap a carrier whatever its α.", "Here k is in the reciprocal vectors of the cell that is given.", "The remaining notes are on the crystal's structure and ground state.", "Nd is calculated as trivalent, with its 4f electrons held in the core, so their moment and levels are left out. Its PAW file is pslibrary's, regenerated with an added f projector that was set by agreement with VASP.", "The gap in r²SCAN is typically 20 to 30% too narrow, by our tests."], "caution": "Some of these results are doubtful; see the notes after them.", "structure": {"cell": {"a": 13.135, "b": 10.214, "c": 6.48, "beta": 90.13}, "sites": [["Nd", "8f", 0.1264, 0.1838, 0.4707], ["Nd", "8f", 0.165, 0.4206, 0.9279], ["N", "8f", 0.2057, 0.3763, 0.5849], ["Se", "4e", 0, 0.4038, 0.25], ["Se", "8f", 0.1154, 0.1314, 0.9644]], "relaxed_in": "r²SCAN", "starting_structure": "a measured one from the Crystallography Open Database"}, "values": {"electron_frohlich_coupling": 1.76, "electron_polaron_binding_meV": 62, "electron_polaron_mass_m_e": 1.2, "hole_frohlich_coupling": 1.98, "hole_polaron_binding_meV": 69, "hole_polaron_mass_m_e": 1.6, "mean_longitudinal_polar_phonon_meV": 34}, "ground_state": {"method": "r²SCAN", "program": "our DFT code", "energy_above_hull_meV_per_atom": 0, "magnetic_order_without_4f_moments": "none"}, "notes_on_the_results": {"notes": ["ε∞ is 7.10 and ε₀ is 19.2, and 1/ε∞ − 1/ε₀, as a mean over directions, is 0.0881. The longitudinal polar modes that screen most lie between 12 and 68 meV. One mean stands for them only roughly.", "Electrons, at a point near k = (0, 0.4, 0): the conductivity mass is 0.84, and α uses ⟨√m⟩² = 0.92. Summed over the polar modes, α is 1.76, and with a mean phonon of 35 meV the length √(ħ/2mω) is 11.0 Å. The polaron is bound by 62.4 meV, and its mass is 1.2. With the band's anisotropy, the coupling is taken to add to the polaron's mass as α = 1.98 would in a round band. By direction and band, the masses run from about 0.55 to 2.3 or more, so one mass stands for them only roughly. At 0.25 Å⁻¹ from this edge the band is still within 0.03 eV of it, where even the heaviest fitted mass would put it 0.10 eV away. So the band is flatter along that way than the model takes it to be, or has another valley there, and these carriers' values are rough.", "Holes, at a point near k = (0, 0.61, 0): the conductivity mass is 1.0, and α uses ⟨√m⟩² = 1.1. Summed over the polar modes, α is 1.98, and with a mean phonon of 34 meV the length √(ħ/2mω) is 9.9 Å. The polaron is bound by 69.3 meV, and its mass is 1.6. With the band's anisotropy, the coupling is taken to add to the polaron's mass as α = 2.26 would in a round band. By direction and band, the masses run from about 0.73 to 2.7 or more, so one mass stands for them only roughly. Another valley at the zone-boundary point k = (0.5, 0.5, −0.5), 0.05 eV further from the gap, is left out."]}, "run_times": {"this_property": ["Our DFT code, r²SCAN DFPT Γ-point phonons, permittivity and Born charges with their ground state (18 atoms, 48 k-points, 288-point k-mesh for the field's response in a reduced basis): 20 min on 16 vCPUs (AMD EPYC).", "Our DFT code, r²SCAN single point with band energies, 4 runs (18 atoms, 24 k-points): from 10 s (bands at 22 k-points) to 29 s (bands at 196 k-points) on 16 vCPUs (AMD EPYC), summing to 77 s.", "Our DFT code, r²SCAN single point with band energies, 2 runs (18 atoms, 24 k-points): 17 s (bands at 7 k-points) and 19 s (bands at 1 k-point) on 4 vCPUs (AMD EPYC).", "Together these used 5.8 vCPU-hours."]}}